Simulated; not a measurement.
{"formula": "AlTaCl8", "space_group": "Cmcm", "property": "Bader charges", "method": {"name": "r²SCAN+rVV10, with Bader's analysis of the density", "program": "our DFT code", "known_error": "In our tests on over 100 crystals, our DFT code's and VASP's mean charges of an element differed by 0.01 e in the median, and by about 0.3 e at most, in perchlorates, where our DFT code's match a calculation with all the electrons."}, "notes": ["Sites are numbered by element in the order of the structure's list, and are given only where an element's atoms differ by 0.05 e or more.", "A Bader charge is not an oxidation state: in a salt it's usually smaller, and in an alloy it also counts how the atoms share the space.", "Our own script averages the atoms' charges, and gives any maximum of the density on a bond between two like atoms of a non-metal or metalloid to those atoms.", "The values leave out spin–orbit coupling.", "The remaining notes are on the crystal's structure and ground state.", "In a crystal of molecules, the gap in r²SCAN+rVV10 was typically 35 to 45% narrower than by G₀W₀ in our tests."], "values": {"mean_charges_e": {"Al": 2.45, "Ta": 2.56, "Cl": -0.63}, "charges_of_unlike_sites_e": {"Cl1": -0.81, "Cl2": -0.52, "Cl3": -0.74, "Cl4": -0.44}, "mean_basin_volumes_Å3": {"Al": 4.6, "Ta": 11.1, "Cl": 31.4}}, "structure": {"cell": {"a": 7.699, "b": 17.07, "c": 8.136}, "sites": [["Al", "4c", 0, 0.1847, 0.25], ["Ta", "4c", 0, 0.3905, 0.25], ["Cl", "8f", 0, 0.1194, 0.0323], ["Cl", "8f", 0, 0.3699, 0.5303], ["Cl", "8g", 0.2145, 0.2712, 0.25], ["Cl", "8g", 0.2244, 0.4739, 0.25]], "relaxed_in": "r²SCAN+rVV10", "starting_structure": "a calculated one, made by putting other elements into a structure from the Materials Project or the Crystallography Open Database and relaxing it with the learned potential PET-OMat"}, "ground_state": {"method": "r²SCAN+rVV10", "program": "our DFT code", "energy_above_hull_meV_per_atom": 23, "magnetic_order": "none"}, "run_times": {"this_property": ["Our DFT code, r²SCAN+rVV10 single point with Bader charges (20 atoms, 90 k-points): 17 s on 16 vCPUs (Intel Xeon)."]}}